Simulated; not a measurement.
{"formula": "BaInAlTe4", "space_group": "P4/nbm", "property": "vacancy", "of": {"defect": "Ba vacancy", "charge": 0}, "method": {"name": "r²SCAN+rVV10 supercell, relaxed in a fixed cell", "program": "dft", "known_error": "In 25 pure metals the vacancy's energy was 0.3 eV from the measured one on average and up to 1.1 eV off, and five vacancies other than O's in compounds with a gap were 0.2 to 1.1 eV too low; no alloy or metallic compound was checked, and of magnetic compounds only two oxides, whose O vacancies were 0.3 and 0.9 eV too high."}, "notes": ["It is in a supercell of 84 atoms that repeats every 12.2 Å.", "In the compound the chemical potential of Ba is at most its element's, and wherever it is lower, the vacancy costs less by as much.", "Only the neutral defect was calculated, though in a crystal with a gap a charged one may cost less.", "The values leave out spin–orbit coupling.", "The remaining notes are on the crystal's structure and ground state.", "The gap in r²SCAN+rVV10 is typically 20 to 30% too narrow, by our tests.", "With spin–orbit coupling a gap in r²SCAN+rVV10 is usually too narrow, so it needn't be nearer the real one than the gap without."], "caution": "Some of these results are doubtful; see the notes after them.", "structure": {"origin_choice": 2, "cell": {"a": 8.606, "c": 7.01}, "sites": [["Ba", "2a", 0.25, 0.25, 0], ["In", "2d", 0.75, 0.25, 0.5], ["Al", "2c", 0.75, 0.25, 0], ["Te", "8m", 0.0786, 0.9214, 0.2345]], "relaxed_in": "r²SCAN+rVV10", "starting_structure": "a calculated one, made by putting other elements into a structure from the Materials Project or the Crystallography Open Database and relaxing it with the learned potential PET-OMat"}, "values": {"formation_energy_with_its_atom_put_in_its_element_eV": 6.8, "element_as": "bcc Ba (space group Im-3m)", "change_of_net_moment_muB": 0.0}, "ground_state": {"method": "r²SCAN+rVV10", "program": "dft", "energy_above_hull_meV_per_atom": 3, "magnetic_order": "none"}, "notes_on_the_results": {"notes": ["With no atom moved, it would take 6.90 eV in a run without spin, and perhaps far less with spin.", "Relaxing moves the nearest atoms: 8 Te by between 1.13 Å inwards and 0.39 Å outwards; 4 Al by 0.13 Å inwards on average. That counts only the distance from the site, and the whole move is up to 1.77 Å. The only distance that shortens by 0.4 Å or more, to under 3.6 Å, is Te–Te, from 4.51 to 2.85 Å.", "The crystal's gap in r²SCAN+rVV10 is 1.30 eV, and the vacancy leaves no level deep in it, and no free electrons or holes. Its empty levels lie down to about 0.3 eV under the conduction band.", "One Ba lies 11.1 Å away, about as far as the supercell reaches, yet its bond to one Te, which is 8.0 Å from the defect, goes from 3.59 to 3.73 Å. So the distortion may be that of the defect and its copies together, and a lone one's may differ. A learned potential (PET-OMat) gave DFT its first guess, and found no other low minimum by pushing the atoms around this vacancy. Three further starting structures for DFT had a new bond between two of the vacancy's anions. One of those gave the lowest form. Also relaxed: the same site from its first guess, 0.07 eV higher (its largest move is Te's 0.07 Å); the same site from a starting structure with bonded anions, 0.30 eV higher (its largest move is In's 1.10 Å and its shortest new contact is Te–Te at 2.78 Å)."]}, "run_times": {"this_property": ["The learned potential PET-OMat, relaxations of a supercell with a vacancy (83 atoms, 1 defect position): 36 s on 16 vCPUs (AMD EPYC).", "r²SCAN+rVV10 relaxation in a fixed cell, 5 runs (4 k-points): from 82 s (83 atoms, 4 steps) to 2.7 min (83 atoms, 9 steps) on 16 vCPUs (Intel Xeon), summing to 11 min.", "r²SCAN+rVV10 single point, 11 runs (83 atoms): from 64 s (8 k-points) to 4.7 min (4 k-points, spin-polarised) on 16 vCPUs (Intel Xeon), summing to 23 min.", "r²SCAN+rVV10 single point, 2 runs (14 atoms): 12 s (24 k-points) and 14 s (48 k-points) on 4 vCPUs (Intel Xeon 6975P-C).", "Together these used 9.3 vCPU-hours.", "Its runs, timed or not, include those on the perfect crystal, but not any shared ones behind its element's energy."]}}